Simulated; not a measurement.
{"formula": "Lu2WO6", "space_group": "P2/c", "property": "point defect", "of": {"defect": "interstitial H"}, "method": {"name": "HSE06 supercell at one k-point, with the atoms held where r²SCAN left them after a search in PBEsol, and corrected for its size", "program": "VASP 6.6.1, with our DFT code for the band gap and the permittivities, and pydefect 0.10.1 for the correction"}, "notes": ["Charges from +1 to −1 were calculated, in a supercell of 72 atoms whose images lie 9.2 Å apart. There, at one mean-value k-point, away from Γ, VASP relaxed eleven defect structures with PBEsol, and then, with r²SCAN, the best at each charge that the defect held. A relaxation stops, often at its first step in the second functional, once it is predicted to gain under 4 meV more in the first or 8 meV in the second, and that gain is counted. One that runs out of steps may have up to 50 meV left. The size correction (after Kumagai and Oba) uses a static permittivity of 16 to 29 by axis.", "Only its likeliest places were calculated, so a lower one may have been missed. Only the nearest neighbours are listed, so longer bonds may be left out.", "The remaining notes are on the crystal's structure and ground state.", "In a wide-gap oxide of Ti, V, Nb, Ta, Mo or W, the gap in r²SCAN is typically 0 to 15% below the measured edge of absorption, by our tests.", "With spin–orbit coupling a gap in r²SCAN is usually too narrow, so it needn't be nearer the real one than the gap without."], "caution": "Some of these results are doubtful; see the notes after them.", "values": {"host_band_gap_eV": 4.71, "stable_charges": [1, 0, -1], "transition_levels": [{"charges": "+1/0", "above_valence_band_eV": 3.84, "below_conduction_band_eV": 0.87}, {"charges": "0/-1", "above_valence_band_eV": 4.34, "below_conduction_band_eV": 0.37}]}, "structure": {"cell": {"a": 7.536, "b": 5.258, "c": 11.195, "beta": 104.74}, "sites": [["Lu", "2e", 0, 0.1833, 0.25], ["Lu", "2f", 0.5, 0.2395, 0.25], ["Lu", "4g", 0.2963, 0.3167, 0.9213], ["W", "4g", 0.2213, 0.2438, 0.6132], ["O", "4g", 0.012, 0.142, 0.8863], ["O", "4g", 0.1326, 0.3466, 0.4499], ["O", "4g", 0.2105, 0.4827, 0.2291], ["O", "4g", 0.2894, 0.036, 0.7744], ["O", "4g", 0.3476, 0.0332, 0.0696], ["O", "4g", 0.4396, 0.4588, 0.604]], "relaxed_in": "r²SCAN", "starting_structure": "a measured one from the Crystallography Open Database"}, "ground_state": {"method": "r²SCAN", "program": "our DFT code", "energy_above_hull_meV_per_atom": 0, "magnetic_order": "none"}, "notes_on_the_results": {"notes": ["VASP then ran HSE06 on four of the defect's structures and on the perfect cell, with the atoms held. Those are the states that were stable in r²SCAN or might become so, and the hybrid hasn't tested any other charge. The valence-band top is the perfect cell's highest level, moved by r²SCAN's step from its k-point to the true top, and the gap of 4.7 eV is HSE06's by our DFT code. These values leave out spin–orbit coupling, which narrows the ground state's gap by 0.16 eV.", "As the Fermi level rises through the gap, the defect's charge goes from +1 to 0, then −1. (+1/0) lies 3.84 eV above the valence-band top and 0.87 eV below the conduction-band bottom. (0/−1) lies 4.34 eV above the valence-band top and 0.37 eV below the conduction-band bottom.", "Counting from the valence-band top, the study from r²SCAN's energies, in the same gap, has (+1/0) at 3.65 eV; (0/−1) unsettled at 4.32 eV. That study's energy at a charge of 0 isn't plain r²SCAN's, whose self-interaction tends to spread a carrier. The trapped electron's energy is taken from its orbital, as calculated in the same structure without that carrier.", "At a charge of +1, it has 1 O at 1.00 Å. At a charge of 0, with one unpaired electron and 86% of the atoms' spin on one W, it has 1 O at 0.98 Å. At a charge of −1, it has 1 W at 1.70 Å and 2 O at 2.03 Å.", "With self-interaction taken out, the study in r²SCAN traps an electron 1.07 eV from the conduction-band bottom, at a charge of 0. Methods can differ by half an eV or more on such a carrier, even on one structure.", "In the study in r²SCAN, the last electron at a charge of −1 is bound hardly more deeply, if at all, than one that traps itself in the perfect crystal, which gains 0.65 eV with its self-interaction avoided. So it may belong or pass to the host, and that charge may not be stable. In such a compound of W, HSE06's gap may be too wide as well as too narrow, and the levels' depths err with it.", "The remaining notes are on the crystal's structure and ground state.", "Learned potentials relaxed some other structures of this formula and put them higher, and DFT didn't calculate them, so one may still be lower.", "The ground state's band edges weren't searched for again with spin–orbit coupling, so its gap with that may be too wide."], "on_the_method": {"known_error": "This sort of defect wasn't checked systematically, but donors' levels deeper than 0.1 eV were 0.3 eV from measured ones on average, and anion vacancies' 0.5 eV."}}, "run_times": {"this_property": ["Our DFT code, r²SCAN single point (36 atoms, 24 k-points): 49 s on 4 vCPUs (Intel Xeon Platinum 8488C).", "Our DFT code, HSE06 single point with band energies (36 atoms, 12 k-points, bands at 3 k-points): 3.9 min on 16 vCPUs (AMD EPYC).", "Our DFT code, r²SCAN single point with band energies (36 atoms, 50 k-points, bands at 4 k-points): 32 s on 4 vCPUs (Intel Xeon 6975P-C).", "Our DFT code, r²SCAN DFPT Γ-point phonons, permittivity and Born charges with their ground state (36 atoms, 24 k-points, further k-points of its own for the field's response): 1.8 min on 16 vCPUs (AMD EPYC).", "pydefect, finite-size charge corrections, 20 runs: 2 to 4 s each on 4 vCPUs (AMD EPYC), summing to 59 s.", "Its runs, timed or not, include those on the perfect crystal, and the semilocal search for the defect's structures."]}}